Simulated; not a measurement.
{"formula": "Sc4Hf2Zr", "space_group": "Immm", "property": "magnetic ground state among collinear orders", "method": {"name": "r²SCAN", "program": "dft", "known_error": "On metals with no moment on V to Ni or in an f shell in our tests, it told rightly whether a magnet has a net moment or is an antiferromagnet in 4 of 7, gave moments to 7 of 18 that have no magnetic order, and made weak magnets' moments several times too large. Its competing phases and elements may have used any of our builds. Put on one zero, their energies agreed within 0.13 meV per atom in nine of ten, but about one magnetic run in fifty ended in another state."}, "notes": ["The moments are spins alone, and a site's is that within a sphere whose radius is about 0.4 of its atom's shortest bond.", "A label such as Sc1 counts that element's sites, in the structure's order.", "The values with spin–orbit coupling rest on a further run, with no atom moved and the spins started along c. All the others leave it out."], "caution": "Some of these results are doubtful; see the notes after them.", "values": {"magnetic_order": "ferromagnetic", "kind_of_order_is_decided_in_this_method": false, "net_moment_μB_per_formula_unit": 1.03, "magnetisation_T": 0.072, "site_moments_μB": {"Sc1": 0.07, "Sc2": 0.28, "Hf": -0.05}, "spin_polarisation_at_fermi_level_percent": -8, "with_spin_orbit": {"sizes_of_spin_moments_μB": {"Sc": {"from": 0.07, "to": 0.28}}, "net_spin_moment_μB_per_formula_unit": 1.04}, "without_it_on_the_same_k_points": {"sizes_of_spin_moments_μB": {"Sc": {"from": 0.07, "to": 0.28}}, "net_spin_moment_μB_per_formula_unit": 1.03}, "list_of_orders": [{"order": "parallel spins", "energy_meV_per_magnetic_atom": 0}, {"order": "spins opposed in all of the Sc2–Sc2 pairs at 8.46 Å", "energy_meV_per_magnetic_atom": 2.2}, {"order": "no moments", "energy_meV_per_magnetic_atom": 14.7}]}, "structure": {"cell": {"a": 3.196, "b": 5.014, "c": 20.709}, "sites": [["Sc", "4i", 0, 0, 0.1398], ["Sc", "4i", 0, 0, 0.2957], ["Hf", "4j", 0.5, 0, 0.4323], ["Zr", "2b", 0, 0.5, 0.5]], "relaxed_in": "r²SCAN", "starting_structure": "a calculated one from the Alexandria database"}, "ground_state": {"method": "r²SCAN", "program": "dft", "energy_above_hull_meV_per_atom": 54}, "notes_on_the_results": {"notes": ["By their coarse meshes of k-points, the list's energies can be several meV off.", "The polarisation is averaged over about 0.1 eV, and is negative since it favours the minority spin.", "The magnetic order is undecided, since the lowest states are too close to rank with confidence. One of them has opposed spins and no net moment, and the values are for another. DFT often gives a metal weak moments that the real one lacks, so this one's may not be real.", "This is the lowest state found from 11 collinear starts. The list's distances and energies, per magnetic atom, are from rougher runs with fewer k-points, on the structure relaxed from parallel spins. With the full k-points, and relaxed only where that promised a gain, the best other state lies 2.9 meV per magnetic atom higher. The atoms that count as magnetic here are half of the Sc."]}}